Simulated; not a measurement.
{"series": "Guests put into the same voids of amorphous W₅₀Si₂₀N₃₀, in which only the guest changes", "guest": "Nb", "host": "amorphous W₅₀Si₂₀N₃₀", "what": "One extra Nb atom, put in turn into each cell's roomiest void and the roomiest that lies 4.5 Å or more from that, and the lowest way that was found out of the place in which it comes to rest. That can be the site of a host atom, which it has pushed away. These are single hops, often uphill or with neighbours moving too, and not a path across the film.", "method": "Plane-wave PAW DFT in our DFT code, in neutral cells at the host's own lattice, with a Gaussian smearing of 0.1 eV and no vibrational terms. r²SCAN relaxed the atoms to about 0.025 eV/Å, and ran climbing-image elastic bands to 0.06, at the one k-point (¼, ¼, ¼) and without the program's default test that a top has only one unstable direction. Its energies are single points with a search for lower electronic states, on a shifted 2×2×2 mesh, with a smooth cutoff centred on 510 eV, and are extrapolated to no smearing. PBEsol and RPBE have the same structures, scaled to the host's volume in that functional, with no relaxation or search of their own, so a very low barrier can come out negative. They start from r²SCAN's state, or for a foreign guest from V to Ni afresh, with a moment on it.", "search": "The learned potential PET-MAD-S 1.6 let the guest fall, up to six times, to any lower state that it found within 2 Å or behind a barrier under 0.3 eV. It then pulled it in up to 16 directions until it rested in a well 2 Å or more away, and relaxed up to six of those paths. r²SCAN ran up to four of the lowest. From r²SCAN's start, another learned potential then made bands to up to 32 points around the guest, and r²SCAN ran up to three of the lowest. Where r²SCAN met a lower start, both searches proposed again from there, for up to six rounds in all. r²SCAN's lowest band from the last start that moves the guest 1.8 Å or more is given, with any that ends in a well preferred. In 1 of the voids a like guest's result pointed to a much lower path or site, so its path, or its whole structure with this guest in its place, was tried too, with more rounds from any lower start. ", "definitions": "The solution energy is the cell's with the guest, less the host's and that of an atom of the guest's element. Where the host relaxed to a lower state once the guest was taken out, that state is the reference (host_settled_by_eV). The barrier is the path's top over its start, and the top over the element is the sum of those two. Any settling of the glass along the path counts in its top and end. Where the guest's resting place includes the chief moves of a still lower state, which the same cell reached once a guest was taken out in another run, that one is the reference (host_settled_in_another_run_by_eV). An element's reference is its crystal, relaxed in each functional: body-centred cubic Nb. A rate is (kT/h) exp(−barrier/kT), with that prefactor assumed, for a guest that is already at the start. It ignores the hop back, and so is no rate of diffusion. Neighbours lie within 0.45 Å of the sum of the two covalent radii. Charges and volumes are Bader's, and are null where the program warned of unstable basins at or beside the guest, and for Be, whose charges proved erratic. Moments are Hirshfeld's, and in a host that is otherwise no magnet a small one on the cell alone may be an artefact. atoms_near lists those within 3.6 Å of the guest, by their x, y and z from it in Å. band is at the one k-point, and gives each image's distance of the guest from its start in Å, and its energy in eV. Of the other bands, an unfinished one was usually stopped as too high, so its top is no saddle, and one to no well ends under 0.05 eV below its top. band's_warnings are the program's own codes. estimated_change_at_a_relaxed_volume_eV comes from the pressures and the bulk modulus, and isn't included in any value.", "lab_check": "This missed its check. It rests on three loose measurements of Cu's activation energy, with a mark of 25% on average. The last probably includes the energy of solution, and our mean top over the element is 58% under it. We found no value that we could use for amorphous Ta–N, Ta–Si–N, Ti–Si–N, W–N or a carbide. In 32 scored cases in metallic glasses the same barrier was on average 53% off, and too low in all. So these single hops' barriers and rates shouldn't be taken for those of long-range diffusion. No solution energy was checked.", "known_errors": "Sites differ, so in nitrides and carbides a case's mean solution energy has a standard error of about 0.24 eV (34% of its typical size), and its mean barrier one of 0.23 eV (18%). In other hosts those are 0.16 eV (26%) and 0.18 eV (16%). A missed path leaves a barrier too high, and a missed site leaves a solution energy too high and usually its barrier too low. A settling of the glass that no run exposed counts as binding, and leaves a solution energy too low. The later rounds of the search lowered the first round's top by over 0.1 eV in 161 of 791 voids. In 5% of hops the motion across the top is chiefly the host's, so the barrier of the guest's own step may differ. In 15 cases, a search twice as hard from another seed moved 90 solution energies by a mean of 0.24 eV (31% of their mean size): 22 down and 14 up by over 0.1 eV, and at worst by 2.0. It moved 88 barriers by a mean of 0.29 eV (22% of their mean size): 22 down and 24 up by over 0.1 eV, and at worst by 2.5. It moved those 15 cases' mean barriers by a mean of 0.16 eV (12% of their mean size). Going from the one k-point to the mesh moved 1309 barriers of voids and vacancies by a mean of 0.05 eV (5% of their mean size), and a 3×3×3 mesh then moved 16 voids' barriers by a mean of 0.02 eV (1% of their mean size). VASP's r²SCAN, on the same structures, differed from 23 barriers by a mean of 0.005 eV (0.5% of their mean size). The test of a top's order left 13 voids' barriers unchanged, 12 of them in metallic glasses. Three more, in trial cells of nitrides, gave no comparison, as the repeat found a lower start. No larger cell was tried.", "note": "These cells have only 0.4 to 0.9 N beside each Si, against 2.2 to 3.2 in our W–Si–N glasses with more N. So fast a quench may leave too few Si–N bonds, and the effect on these values is untested.", "the_host": {"cells": "3 periodic cells with no surface, chosen from four or five for a low energy and no strong Bragg peak, though so small a cell can be partly ordered or demixed. Learned potentials quenched them from the melt (NEP89, under 1 GPa, at about 8 and 30 K/ps; PET-MAD-S 1.6 at about 200 K/ps), with springs to keep hot anions from pairing. The learned PET-MAD-S 1.6 annealed each briefly and kept whichever of 340 or more local disturbances, swaps of unlike atoms among them, lowered it, and r²SCAN relaxed it to about zero stress. Such a glass can still settle further, and a deposited film can be more porous, less pure or crystalline.", "atoms_in_a_cell": {"N": 33, "Si": 22, "W": 55}, "in_r²SCAN_without_spin": {"density_g_cm3": 13.04, "one_cell's_rough_bulk_modulus_GPa": 250, "states_at_the_Fermi_level_per_eV_and_atom": 0.35, "mean_Bader_charges_e": {"N": -1.6, "Si": 0.22, "W": 0.87}}}, "over_the_voids": {"solution_energy_eV": {"count": 6, "mean": {"PBEsol": -1.0}, "r²SCAN's_standard_error": 0.12, "methods'_agreement_beyond_0.05_eV": {"on_each_member's_sign": {"agree": 6, "disagree": 0}, "on_each_pair's_order": {"agree": 12, "disagree": 1, "too_close_to_tell": 2}}}, "barrier_eV": {"count": 6, "mean": {"PBEsol": 2.41, "RPBE": 2.22}, "r²SCAN's_standard_error": 0.46, "methods'_agreement_beyond_0.05_eV": {"on_each_member's_sign": {"agree": 6, "disagree": 0}, "on_each_pair's_order": {"agree": 13, "disagree": 2}}}, "top_over_the_element_eV": {"count": 6, "mean": {"PBEsol": 1.41, "RPBE": 1.49}, "r²SCAN's_standard_error": 0.41, "methods'_agreement_beyond_0.05_eV": {"on_each_member's_sign": {"agree": 6, "disagree": 0}, "on_each_pair's_order": {"agree": 14, "disagree": 0, "too_close_to_tell": 1}}}}, "voids": [{"cell": 1, "solution_energy_eV": {"r²SCAN": -1.14, "PBEsol": -1.21, "RPBE": -1.19}, "barrier_eV": {"PBEsol": 3.81, "RPBE": 3.67}, "top_over_the_element_eV": {"PBEsol": 2.6, "RPBE": 2.49}, "end_over_start_eV": {"PBEsol": 1.05, "RPBE": 0.87}, "log10_of_the_hop's_rate_per_s": {"100 °C": {"r²SCAN": -38.8, "PBEsol": -38.6, "RPBE": -36.7, "spread": 2.1}, "400 °C": {"r²SCAN": -15.5, "PBEsol": -15.4, "RPBE": -14.3, "spread": 1.2}}, "host_settled_in_another_run_by_eV": {"r²SCAN": 0.17}, "in_r²SCAN": {"start's_distance_from_the_void_Å": 1.6, "at_the_start": {"neighbours": {"N": {"count": 1, "shortest_Å": 2.23, "mean_Å": 2.23}, "Si": {"count": 3, "shortest_Å": 2.58, "mean_Å": 2.71}, "W": {"count": 11, "shortest_Å": 2.68, "mean_Å": 3.12}}, "charge_e": 1.15, "volume_Å³": 13.6, "moment_μB": 0.0}, "host_atoms_displaced_over_1_Å_at_the_start": {"N": 3, "Si": 3, "W": 2}, "rise_in_the_cell's_pressure_on_insertion_GPa": 3.48, "estimated_change_at_a_relaxed_volume_eV": {"solution_energy": -0.22, "barrier": -0.21}, "at_the_top": {"neighbours": {"N": {"count": 2, "shortest_Å": 2.14, "mean_Å": 2.2}, "Si": {"count": 3, "shortest_Å": 2.43, "mean_Å": 2.72}, "W": {"count": 8, "shortest_Å": 2.58, "mean_Å": 3.01}}, "charge_e": 1.15, "volume_Å³": 13.2, "moment_μB": 0.0, "atoms_near": "N 0.68 -2.01 0.28; N -0.09 -0.52 2.19; Si 0.66 2.33 0.17; W -2.27 -0.69 -0.99; W 0.11 -2.15 -1.75; W -1.23 -2.05 1.44; Si -2.52 1.13 0.73; Si -0.65 0.17 -2.80; W 2.60 1.06 0.68; W 2.56 -1.41 -0.47; W -1.40 2.32 -1.65; N 2.82 -0.75 1.60; W 1.52 -2.16 2.23; W 1.54 0.46 3.11"}, "moving_most_across_the_top": "Si, 2.4 Å from the guest", "at_the_end": {"neighbours": {"Si": {"count": 3, "shortest_Å": 2.57, "mean_Å": 2.7}, "W": {"count": 10, "shortest_Å": 2.64, "mean_Å": 3.05}}, "charge_e": 0.93, "volume_Å³": 14.3, "moment_μB": 0.0}, "jump_Å": 2.29, "neighbours_left_behind": 9, "other_atoms_that_moved_over_1_Å": ["Si 3.2"], "band": [[0.0, 0.0], [0.0, 0.34], [0.2, 1.17], [0.7, 1.5], [1.3, 2.5], [1.9, 3.79], [1.9, 2.65], [1.8, 1.58], [1.7, 0.87], [2.1, 1.52], [2.3, 0.97]], "band's_warnings": ["neb_end_point"], "other_bands'_tops_eV": ["4.73 (unfinished)"], "moved_with_spin": false, "rise_in_the_cell's_pressure_from_start_to_top_GPa": 1.4}}, {"cell": 1, "barrier_eV": {"PBEsol": 1.79, "RPBE": 1.63}, "end_over_start_eV": {"PBEsol": 1.24, "RPBE": 1.2}, "log10_of_the_hop's_rate_per_s": {"100 °C": {"r²SCAN": -15.2, "PBEsol": -11.3, "RPBE": -9.1, "spread": 6.1}, "400 °C": {"r²SCAN": -2.4, "PBEsol": -0.3, "RPBE": 1.0, "spread": 3.4}}, "host_settled_in_another_run_by_eV": {"r²SCAN": 1.08}, "in_r²SCAN": {"start's_distance_from_the_void_Å": 0.7, "at_the_start": {"neighbours": {"N": {"count": 3, "shortest_Å": 2.03, "mean_Å": 2.07}, "Si": {"count": 2, "shortest_Å": 2.58, "mean_Å": 2.62}, "W": {"count": 8, "shortest_Å": 2.67, "mean_Å": 2.99}}, "charge_e": 1.52, "volume_Å³": 11.6, "moment_μB": 0.0, "atoms_near": "N 0.42 -1.69 1.04; N 1.70 0.61 0.94; N -0.77 1.99 0.14; Si 1.50 -0.20 -2.09; Si -2.31 -1.28 -0.27; W -2.17 1.07 -1.12; W -0.90 -0.94 -2.37; W 2.44 -1.30 0.23; W -1.46 -1.48 2.15; W 0.63 2.42 1.65; W 2.57 1.65 -0.57; W -0.45 -3.18 0.03; Si -0.53 0.77 3.19; W 0.06 3.18 -1.32"}, "host_atoms_displaced_over_1_Å_at_the_start": {"W": 2}, "rise_in_the_cell's_pressure_on_insertion_GPa": 1.79, "estimated_change_at_a_relaxed_volume_eV": {"solution_energy": -0.02, "barrier": -0.06}, "at_the_top": {"neighbours": {"N": {"count": 2, "shortest_Å": 2.08, "mean_Å": 2.1}, "Si": {"count": 1, "shortest_Å": 2.61, "mean_Å": 2.61}, "W": {"count": 8, "shortest_Å": 2.6, "mean_Å": 2.95}}, "charge_e": 1.2, "volume_Å³": 13.5, "moment_μB": 0.0}, "moving_most_across_the_top": "the guest", "at_the_end": {"neighbours": {"N": {"count": 2, "shortest_Å": 2.13, "mean_Å": 2.15}, "Si": {"count": 2, "shortest_Å": 2.54, "mean_Å": 2.76}, "W": {"count": 9, "shortest_Å": 2.56, "mean_Å": 3.02}}, "charge_e": 1.17, "volume_Å³": 13.4, "moment_μB": 0.0}, "jump_Å": 2.59, "neighbours_left_behind": 8, "other_atoms_that_moved_over_1_Å": ["Si 1.2", "W 1.1", "W 1.1"], "band": [[0.0, 0.0], [0.0, 0.26], [0.5, 0.92], [0.9, 0.98], [0.9, 0.74], [0.9, 0.52], [0.9, 0.2], [1.4, 0.95], [1.9, 2.03], [2.3, 2.11], [2.6, 1.73]], "other_bands'_tops_eV": ["2.21", "2.36", "2.29 (unfinished)", "2.49 (unfinished)", "2.73 (unfinished)", "3.65 (unfinished)"], "moved_with_spin": false, "rise_in_the_cell's_pressure_from_start_to_top_GPa": 0.93}}, {"cell": 2, "barrier_eV": {"PBEsol": 0.9}, "end_over_start_eV": {"RPBE": 0.93}, "log10_of_the_hop's_rate_per_s": {"100 °C": {"r²SCAN": -2.0, "PBEsol": 0.8, "RPBE": 0.2, "spread": 2.8}, "400 °C": {"r²SCAN": 4.9, "PBEsol": 6.4, "RPBE": 6.1, "spread": 1.5}}, "in_r²SCAN": {"start's_distance_from_the_void_Å": 1.5, "at_the_start": {"neighbours": {"N": {"count": 1, "shortest_Å": 2.33, "mean_Å": 2.33}, "Si": {"count": 3, "shortest_Å": 2.52, "mean_Å": 2.59}, "W": {"count": 9, "shortest_Å": 2.8, "mean_Å": 3.2}}, "charge_e": 1.0, "volume_Å³": 15.1, "moment_μB": 0.0}, "host_atoms_displaced_over_1_Å_at_the_start": {"Si": 1}, "rise_in_the_cell's_pressure_on_insertion_GPa": 1.49, "estimated_change_at_a_relaxed_volume_eV": {"solution_energy": -0.04, "barrier": -0.02}, "at_the_top": {"neighbours": {"N": {"count": 3, "shortest_Å": 2.16, "mean_Å": 2.26}, "Si": {"count": 3, "shortest_Å": 2.67, "mean_Å": 2.81}, "W": {"count": 7, "shortest_Å": 2.69, "mean_Å": 2.93}}, "charge_e": 1.3, "volume_Å³": 13.0, "moment_μB": 0.0}, "moving_most_across_the_top": "Si, 5.0 Å from the guest", "at_the_end": {"neighbours": {"N": {"count": 4, "shortest_Å": 2.1, "mean_Å": 2.27}, "Si": {"count": 2, "shortest_Å": 2.77, "mean_Å": 2.78}, "W": {"count": 6, "shortest_Å": 2.69, "mean_Å": 2.91}}, "charge_e": 1.52, "volume_Å³": 12.6, "moment_μB": 0.0}, "jump_Å": 2.6, "neighbours_left_behind": 7, "other_atoms_that_moved_over_1_Å": ["Si 1.5", "Si 1.2", "W 1.1"], "band": [[0.0, 0.0], [0.3, 0.13], [0.6, 0.33], [0.6, 0.34], [0.9, 0.41], [1.3, 0.62], [1.7, 0.76], [1.9, 0.9], [2.1, 1.15], [2.4, 1.04], [2.6, 0.98]], "other_bands'_tops_eV": ["1.75", "1.75 (unfinished)", "2.59 (unfinished)", "2.78 (unfinished)"], "moved_with_spin": false, "rise_in_the_cell's_pressure_from_start_to_top_GPa": 0.35}}, {"cell": 2, "log10_of_the_hop's_rate_per_s": {"100 °C": {"r²SCAN": -18.0, "PBEsol": -16.8, "RPBE": -12.6, "spread": 5.4}, "400 °C": {"r²SCAN": -4.0, "PBEsol": -3.3, "RPBE": -1.0, "spread": 3.0}}, "in_r²SCAN": {"start's_distance_from_the_void_Å": 1.1, "at_the_start": {"neighbours": {"N": {"count": 5, "shortest_Å": 2.06, "mean_Å": 2.2}, "Si": {"count": 1, "shortest_Å": 2.72, "mean_Å": 2.72}, "W": {"count": 9, "shortest_Å": 2.88, "mean_Å": 3.13}}, "charge_e": 1.88, "volume_Å³": 11.4, "moment_μB": 0.0}, "host_atoms_displaced_over_1_Å_at_the_start": {"N": 1, "Si": 2, "W": 2}, "rise_in_the_cell's_pressure_on_insertion_GPa": 1.77, "estimated_change_at_a_relaxed_volume_eV": {"solution_energy": -0.06, "barrier": -0.09}, "at_the_top": {"neighbours": {"N": {"count": 3, "shortest_Å": 2.03, "mean_Å": 2.15}, "Si": {"count": 1, "shortest_Å": 2.68, "mean_Å": 2.68}, "W": {"count": 10, "shortest_Å": 2.7, "mean_Å": 3.24}}, "charge_e": 1.57, "volume_Å³": 13.7, "moment_μB": 0.0}, "moving_most_across_the_top": "W, 3.5 Å from the guest", "at_the_end": {"neighbours": {"N": {"count": 4, "shortest_Å": 2.02, "mean_Å": 2.13}, "Si": {"count": 1, "shortest_Å": 2.94, "mean_Å": 2.94}, "W": {"count": 10, "shortest_Å": 2.81, "mean_Å": 3.17}}, "charge_e": 1.74, "volume_Å³": 12.7, "moment_μB": 0.0}, "jump_Å": 3.04, "neighbours_left_behind": 10, "other_atoms_that_moved_over_1_Å": ["W 1.7", "W 1.5", "Si 1.2", "W 1.0"], "band": [[0.0, 0.0], [0.4, 1.01], [0.2, 0.48], [0.9, 0.77], [0.9, 0.83], [1.1, 1.56], [1.1, 2.42], [1.1, 1.13], [1.6, 1.49], [2.6, 1.1], [3.0, 1.04]], "band's_warnings": ["neb_end_point"], "other_bands'_tops_eV": ["2.46", "2.53", "2.61 (unfinished)", "2.88 (unfinished)", "3.36 (unfinished)"], "moved_with_spin": false, "rise_in_the_cell's_pressure_from_start_to_top_GPa": 1.04}}, {"cell": 3, "solution_energy_eV": {"r²SCAN": -0.79, "PBEsol": -0.76, "RPBE": -0.62}, "barrier_eV": {"r²SCAN": 1.93, "PBEsol": 1.8, "RPBE": 1.68}, "top_over_the_element_eV": {"r²SCAN": 1.14, "PBEsol": 1.05, "RPBE": 1.06}, "end_over_start_eV": {"r²SCAN": 1.29, "PBEsol": 1.04, "RPBE": 1.14}, "log10_of_the_hop's_rate_per_s": {"100 °C": {"r²SCAN": -13.2, "PBEsol": -11.5, "RPBE": -9.8, "spread": 3.4}, "400 °C": {"r²SCAN": -1.3, "PBEsol": -0.4, "RPBE": 0.6, "spread": 1.9}}, "in_r²SCAN": {"start's_distance_from_the_void_Å": 1.0, "at_the_start": {"neighbours": {"N": {"count": 3, "shortest_Å": 1.95, "mean_Å": 2.02}, "Si": {"count": 3, "shortest_Å": 2.42, "mean_Å": 2.78}, "W": {"count": 9, "shortest_Å": 2.98, "mean_Å": 3.39}}, "charge_e": 1.67, "volume_Å³": 12.8, "moment_μB": 0.0}, "host_atoms_displaced_over_1_Å_at_the_start": {"N": 3, "W": 2}, "rise_in_the_cell's_pressure_on_insertion_GPa": 2.51, "estimated_change_at_a_relaxed_volume_eV": {"solution_energy": -0.13, "barrier": -0.1}, "at_the_top": {"neighbours": {"N": {"count": 2, "shortest_Å": 1.93, "mean_Å": 1.99}, "Si": {"count": 2, "shortest_Å": 2.76, "mean_Å": 2.9}, "W": {"count": 6, "shortest_Å": 2.56, "mean_Å": 2.86}}, "charge_e": 1.37, "volume_Å³": 13.2, "moment_μB": 0.0, "atoms_near": "N -0.38 1.86 -0.36; N 1.46 -0.92 -1.10; W 1.11 -2.24 0.55; W -2.04 -1.76 0.06; W 1.04 2.26 1.18; Si -1.41 -0.56 -2.31; W -2.48 1.18 -0.60; N -0.57 -2.48 1.58; W 1.79 -0.10 2.41; Si 3.00 -0.29 -0.44; N -0.71 1.84 2.58; W -2.57 0.78 2.02; N 2.48 2.28 -0.10; Si -0.06 3.18 -1.39"}, "moving_most_across_the_top": "the guest", "at_the_end": {"neighbours": {"N": {"count": 3, "shortest_Å": 2.06, "mean_Å": 2.15}, "Si": {"count": 2, "shortest_Å": 3.09, "mean_Å": 3.13}, "W": {"count": 7, "shortest_Å": 2.51, "mean_Å": 2.85}}, "charge_e": 1.38, "volume_Å³": 12.3, "moment_μB": 0.0}, "jump_Å": 2.55, "neighbours_left_behind": 8, "other_atoms_that_moved_over_1_Å": [], "band": [[0.0, 0.0], [0.1, 0.12], [0.4, 0.51], [1.2, 1.66], [1.5, 1.73], [2.0, 2.08], [2.5, 1.53], [2.5, 1.35]], "other_bands'_tops_eV": ["2.08", "2.26", "5.97 (unfinished)"], "proposed_paths_that_gave_no_band": 1, "moved_with_spin": false, "rise_in_the_cell's_pressure_from_start_to_top_GPa": 0.86}}, {"cell": 3, "took_the_site_of_a_host_atom": "Si", "solution_energy_eV": {"r²SCAN": -0.86, "PBEsol": -1.2, "RPBE": -0.74}, "barrier_eV": {"RPBE": 3.52}, "top_over_the_element_eV": {"PBEsol": 2.72, "RPBE": 2.78}, "end_over_start_eV": {"PBEsol": 3.25, "RPBE": 2.89}, "log10_of_the_hop's_rate_per_s": {"100 °C": {"r²SCAN": -40.2, "PBEsol": -40.1, "RPBE": -34.7, "spread": 5.5}, "400 °C": {"r²SCAN": -16.3, "PBEsol": -16.3, "RPBE": -13.2, "spread": 3.1}}, "in_r²SCAN": {"start's_distance_from_the_void_Å": 1.7, "at_the_start": {"neighbours": {"N": {"count": 1, "shortest_Å": 2.14, "mean_Å": 2.14}, "Si": {"count": 1, "shortest_Å": 2.72, "mean_Å": 2.72}, "W": {"count": 12, "shortest_Å": 2.74, "mean_Å": 3.01}}, "charge_e": 1.09, "volume_Å³": 13.3, "moment_μB": 0.0}, "host_atoms_displaced_over_1_Å_at_the_start": {"N": 2, "Si": 2, "W": 1}, "rise_in_the_cell's_pressure_on_insertion_GPa": 2.02, "estimated_change_at_a_relaxed_volume_eV": {"solution_energy": -0.09, "barrier": -0.24}, "at_the_top": {"neighbours": {"N": {"count": 2, "shortest_Å": 2.09, "mean_Å": 2.11}, "Si": {"count": 2, "shortest_Å": 2.71, "mean_Å": 2.82}, "W": {"count": 9, "shortest_Å": 2.61, "mean_Å": 3.01}}, "charge_e": 1.16, "volume_Å³": 13.0, "moment_μB": 0.0}, "moving_most_across_the_top": "N, 2.1 Å from the guest", "at_the_end": {"neighbours": {"N": {"count": 2, "shortest_Å": 2.13, "mean_Å": 2.28}, "Si": {"count": 2, "shortest_Å": 2.85, "mean_Å": 2.86}, "W": {"count": 9, "shortest_Å": 2.63, "mean_Å": 2.98}}, "charge_e": 1.17, "volume_Å³": 13.5, "moment_μB": 0.0}, "jump_Å": 2.75, "neighbours_left_behind": 7, "other_atoms_that_moved_over_1_Å": ["Si 2.6", "N 1.8", "W 1.4", "W 1.2"], "band": [[0.0, 0.0], [0.0, 0.06], [0.3, 0.31], [0.3, 1.32], [0.9, 2.16], [1.6, 2.91], [2.0, 3.46], [2.1, 3.48], [2.4, 3.75], [2.7, 3.37], [2.8, 2.97]], "other_bands'_tops_eV": ["2.85 (to no well)", "3.68 (to no well)", "4.31 (unfinished)"], "moved_with_spin": false, "rise_in_the_cell's_pressure_from_start_to_top_GPa": 2.09}}], "run_times": ["a search for paths on the learned potential PET-MAD-S 1.6 (111 atoms): 6,448 s on 16 vCPUs (AMD EPYC).", "r²SCAN relaxations and elastic bands in our DFT code, for a guest in a void, 24 runs (111 atoms): 48 to 147 s each on one H100.", "searches for saddles and their ends with a learned potential, and not DFT, 11 runs (111 atoms): 45 to 117 s each on one shared H100.", "searches for lower electronic states, and single points in r²SCAN, PBEsol and RPBE, in our DFT code, 7 runs (110 to 111 atoms): 28 to 124 s each on one H100.", "a search for paths on the learned potential PET-MAD-S 1.6, 6 runs (111 atoms): 1,003 to 2,399 s each on 4 vCPUs (AMD EPYC, Intel Xeon).", "r²SCAN relaxation of an element's crystal in our DFT code (1 atoms): 9 s on 8 vCPUs (AMD EPYC).", "PBEsol relaxation of an element's crystal in our DFT code (1 atoms): 7 s on 8 vCPUs (AMD EPYC).", "RPBE relaxation of an element's crystal in our DFT code (1 atoms): 6 s on 8 vCPUs (AMD EPYC).", "searches for lower electronic states, and single points in r²SCAN, PBEsol and RPBE, in our DFT code, 3 runs (110 atoms): 29 to 40 s each on one H200."]}